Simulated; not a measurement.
{"formula": "Fe4Ir5Zn", "space_group": "P4/mmm", "property": "magnetocrystalline anisotropy and orbital moments", "method": {"name": "r²SCAN with spin–orbit coupling, in the projected form, by second variation, summed by tetrahedra", "program": "dft", "known_error": "On 20 ferromagnetic metals in our tests, given their measured structures and orders, it had the measured easy direction for 16 and the anisotropy constant within a factor of two for 10, but another order can reverse its sign. r²SCAN has no unique form for spins that can tilt. On 60 random magnets with small cells, in the DFT code but with smearing, older PAW data and coarser k-meshes, the spin–orbit part in its multicollinear form, which we trust less, differed from the projected form's by a median of 21%, and had the other sign for 6. In the projected form, second variation came within 10% of self-consistent runs for 56 of the 58 of those that had both."}, "notes": ["These values belong to the calculated collinear order, which may well not be the real one, and another order would have others.", "With so heavy an element, second variation can be a third off a self-consistent result.", "The anisotropy is for 0 K, and includes the dipolar energy. We haven't tested the orbital moments against measurements.", "The remaining notes are on the crystal's structure and ground state.", "r²SCAN puts the magnetic metals Cr, Fe and Co too low in energy beside many of their compounds, so one that has been made can seem unstable, most of all where that element is among its competing phases.", "r²SCAN can give a metal moments that are too large, or that the real one lacks, and can choose the wrong order."], "caution": "The crystal's structure or ground state is in some doubt; see the notes after the results.", "values": {"anisotropy_constant_MJ_per_m3": -1.52, "anisotropy_energy_meV_per_magnetic_atom": -0.32, "easy_plane_at_right_angles_to": "c", "direction_is_clear_of_the_k_point_error": true, "orbital_moments_μB": {"spins along c": {"Fe1": 0.09, "Fe2": 0.09}, "spins along [110]": {"Fe1": 0.085, "Fe2": 0.079}}}, "structure": {"cell": {"a": 2.992, "c": 14.968}, "sites": [["Fe", "2g", 0, 0, 0.1003], ["Fe", "2g", 0, 0, 0.3011], ["Ir", "1c", 0.5, 0.5, 0], ["Ir", "2h", 0.5, 0.5, 0.1996], ["Ir", "2h", 0.5, 0.5, 0.3988], ["Zn", "1b", 0, 0, 0.5]], "relaxed_in": "r²SCAN", "starting_structure": "a calculated one from the Alexandria database"}, "ground_state": {"method": "r²SCAN", "program": "dft", "energy_above_hull_meV_per_atom": 11, "magnetic_order": "antiferromagnetic"}, "notes_on_the_results": {"notes": ["In the calculated order, spins are opposed in all of the Fe2–Fe2 pairs at 2.99 Å and in all of the Fe1–Fe1 pairs at 2.99 Å. An element's sites are numbered as they come in the structure. The real crystal's pattern can be another.", "Spin–orbit coupling is added to the collinear state by second variation. In r²SCAN the spin moments within atomic spheres are Fe1 ±3.35, Fe2 ±3.38 μB.", "The spins lie in the plane at right angles to c. Along c they cost 0.318 meV per magnetic atom more, so K = −1.52 MJ/m³, to within about 0.14 from the k-points and how they are summed.", "In meV per magnetic atom, the energy along [110] less that along c is made of −0.337 from spin–orbit coupling in second variation with smearing, +0.007 from removing the smearing and +0.012 from the dipolar fields between the atoms (without a sample's shape). Half the change in each element's spin–orbit energy is Fe +0.118, Ir −0.302, Zn +0.010. That splits what two elements cause together equally between them, and would add up to the first part if second order were exact. Here the shares add up to −0.174, which is far from it, so they are at best a rough guide to which element causes the anisotropy.", "Orbital moments are means over a site's atoms, projected on orthogonalised (Löwdin) atomic orbitals, in second variation, and positive where parallel to the atom's spin.", "The dipolar part is summed over the spin density of the run without spin–orbit coupling. It leaves out each atom's field on itself, taking an atom to be all the points that lie nearest to it. With touching spheres as the atoms, it would be +0.011 meV per magnetic atom, in place of +0.012.", "In its projected form, r²SCAN sees the spin density only along the direction that is being tested, so a tilt of the spins away from that direction has no exchange field.", "By the DFT code's own check, second variation's spin–orbit part may be off even in sign, through terms of higher order in the coupling or too coarse a k-mesh.", "The finest k-mesh has 6,561 points. The directions' energies are summed on it by tetrahedra, which have no smearing but converge more slowly with the k-mesh. The density, the spin and orbital moments and the elements' shares have a Gaussian smearing of 0.1 eV. The PAW data and the cutoff, of 627 eV, are the defaults of the DFT code.", "The remaining notes are on the crystal's structure and ground state.", "The crystal's relaxation moved far from the starting structure."]}, "run_times": {"this_property": ["r²SCAN single point (20 atoms, 243 k-points, spin-polarised): 38 s on 8 vCPUs (Intel Xeon).", "NumPy and SciPy, dipolar sum over the spin density: 11 s on 8 vCPUs (Intel Xeon).", "r²SCAN single point with force-theorem magnetic anisotropy, continued from the converged state, 2 runs (20 atoms, 243 k-points, spin-polarised): 8.6 min (1,944-point k-mesh for the non-self-consistent bands) and 20 min (6,561-point k-mesh for the non-self-consistent bands) on 8 vCPUs (Intel Xeon).", "Together these used 3.9 vCPU-hours."]}}